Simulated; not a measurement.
{"formula": "CaCu2O4", "space_group": "I4_1/a", "property": "shifts of the vibrations at Γ with pressure", "method": {"name": "harmonic modes at Γ, from force constants by perturbation theory in r²SCAN, in cells with 2% less and more volume, with the shape and atoms relaxed", "program": "The DFT code, with our own scripts for the modes and their slopes", "known_error": "In our tests on 14 insulators without moments, half of 62 measured slopes, all under 10 cm⁻¹ per GPa, were met within 0.4, and nine in ten within 1.1."}, "notes": ["A Grüneisen parameter is −d ln ν/d ln V, and a slope is that times the frequency over the bulk modulus, both at zero pressure and 0 K.", "Polar modes are taken at their transverse frequencies.", "In our tests, two codes' Grüneisen parameters differed by up to 0.15 for lines above 170 cm⁻¹, and mostly by up to 0.4 for those from 90 to 150, and none under 90 was compared.", "The remaining notes are on the crystal's structure and ground state.", "In our tests on oxides and fluorides of Cu or Ag that is beyond divalent, the gap in r²SCAN was typically 45 to 65% narrower than HSE06's, which may itself be too wide."], "caution": "The crystal's structure or ground state is in some doubt; see the notes after the results.", "structure": {"origin_choice": 2, "cell": {"a": 5.706, "c": 9.391}, "sites": [["Ca", "4a", 0, 0.25, 0.125], ["Cu", "8d", 0, 0, 0.5], ["O", "16f", 0.1423, 0.0246, 0.3257]], "relaxed_in": "r²SCAN", "starting_structure": "a calculated one from the Materials Project"}, "values": {"highest_mode_slope_cm-1_per_GPa": 4.4, "highest_mode_gruneisen_parameter": 0.8, "least_gruneisen_parameter_of_modes_from_50_cm-1": 0.76, "modes": [{"frequency_cm-1": 172, "symmetry": "Au", "allowed_in": "infrared", "gruneisen_parameter": 1.08, "slope_cm-1_per_GPa": 1.5, "kinetic_energy_and_motion": "Cu 69%, O 18%"}, {"frequency_cm-1": 174, "symmetry": "Bu", "allowed_in": "neither Raman nor infrared", "gruneisen_parameter": 0.81, "slope_cm-1_per_GPa": 1.1, "kinetic_energy_and_motion": "Cu 75%, O 25%"}, {"frequency_cm-1": 192, "symmetry": "Au", "allowed_in": "infrared", "gruneisen_parameter": 1.23, "slope_cm-1_per_GPa": 1.9, "kinetic_energy_and_motion": "Cu 69%, O 27%"}, {"frequency_cm-1": 197, "symmetry": "Eu", "allowed_in": "infrared", "gruneisen_parameter": 0.98, "slope_cm-1_per_GPa": 1.5, "kinetic_energy_and_motion": "Cu 59%, Ca 38%"}, {"frequency_cm-1": 204, "symmetry": "Bu", "allowed_in": "neither Raman nor infrared", "gruneisen_parameter": 0.99, "slope_cm-1_per_GPa": 1.6, "kinetic_energy_and_motion": "Cu 85%"}, {"frequency_cm-1": 207, "symmetry": "Eu", "allowed_in": "infrared", "gruneisen_parameter": 0.78, "slope_cm-1_per_GPa": 1.3, "kinetic_energy_and_motion": "Cu 60%, Ca 26%"}, {"frequency_cm-1": 223, "symmetry": "Eg", "allowed_in": "Raman", "gruneisen_parameter": 1.52, "slope_cm-1_per_GPa": 2.7, "kinetic_energy_and_motion": "Ca 92%"}, {"frequency_cm-1": 226, "symmetry": "Au", "allowed_in": "infrared", "gruneisen_parameter": 2.3, "slope_cm-1_per_GPa": 4.1, "kinetic_energy_and_motion": "Ca 63%, Cu 34%"}, {"frequency_cm-1": 237, "symmetry": "Ag", "allowed_in": "Raman", "gruneisen_parameter": 2.0, "slope_cm-1_per_GPa": 3.8, "kinetic_energy_and_motion": "O 100%"}, {"frequency_cm-1": 239, "symmetry": "Bg", "allowed_in": "Raman", "gruneisen_parameter": 2.05, "slope_cm-1_per_GPa": 3.9, "kinetic_energy_and_motion": "Ca 99%"}, {"frequency_cm-1": 296, "symmetry": "Eu", "allowed_in": "infrared", "gruneisen_parameter": 1.09, "slope_cm-1_per_GPa": 2.6, "kinetic_energy_and_motion": "Cu 63%, O 20%, Ca 17%"}, {"frequency_cm-1": 298, "symmetry": "Eg", "allowed_in": "Raman", "gruneisen_parameter": 1.89, "slope_cm-1_per_GPa": 4.5, "kinetic_energy_and_motion": "O 93%"}, {"frequency_cm-1": 317, "symmetry": "Bg", "allowed_in": "Raman", "gruneisen_parameter": 1.36, "slope_cm-1_per_GPa": 3.4, "kinetic_energy_and_motion": "O 100%"}, {"frequency_cm-1": 359, "symmetry": "Eu", "allowed_in": "infrared", "gruneisen_parameter": 1.09, "slope_cm-1_per_GPa": 3.1, "kinetic_energy_and_motion": "O 88%"}, {"frequency_cm-1": 381, "symmetry": "Bu", "allowed_in": "neither Raman nor infrared", "gruneisen_parameter": 0.77, "slope_cm-1_per_GPa": 2.3, "kinetic_energy_and_motion": "Cu 83%, O 17%"}, {"frequency_cm-1": 397, "symmetry": "Bu", "allowed_in": "neither Raman nor infrared", "gruneisen_parameter": 0.83, "slope_cm-1_per_GPa": 2.6, "kinetic_energy_and_motion": "O 75%, Cu 25%"}, {"frequency_cm-1": 407, "symmetry": "Au", "allowed_in": "infrared", "gruneisen_parameter": 0.99, "slope_cm-1_per_GPa": 3.2, "kinetic_energy_and_motion": "O 81%, Cu 17%"}, {"frequency_cm-1": 476, "symmetry": "Eg", "allowed_in": "Raman", "gruneisen_parameter": 1.09, "slope_cm-1_per_GPa": 4.2, "kinetic_energy_and_motion": "O 100%"}, {"frequency_cm-1": 476, "symmetry": "Bg", "allowed_in": "Raman", "gruneisen_parameter": 1.23, "slope_cm-1_per_GPa": 4.7, "kinetic_energy_and_motion": "O 99%"}, {"frequency_cm-1": 523, "symmetry": "Ag", "allowed_in": "Raman", "gruneisen_parameter": 1.01, "slope_cm-1_per_GPa": 4.2, "kinetic_energy_and_motion": "O 100%; stretches Cu–O"}, {"frequency_cm-1": 567, "symmetry": "Bu", "allowed_in": "neither Raman nor infrared", "gruneisen_parameter": 1.0, "slope_cm-1_per_GPa": 4.5, "kinetic_energy_and_motion": "O 83%, Cu 17%; stretches Cu–O"}, {"frequency_cm-1": 569, "symmetry": "Ag", "allowed_in": "Raman", "gruneisen_parameter": 0.94, "slope_cm-1_per_GPa": 4.3, "kinetic_energy_and_motion": "O 100%; stretches Cu–O"}, {"frequency_cm-1": 579, "symmetry": "Eu", "allowed_in": "infrared", "gruneisen_parameter": 0.87, "slope_cm-1_per_GPa": 4.0, "kinetic_energy_and_motion": "O 70%, Cu 30%; stretches Cu–O"}, {"frequency_cm-1": 602, "symmetry": "Eg", "allowed_in": "Raman", "gruneisen_parameter": 0.8, "slope_cm-1_per_GPa": 3.9, "kinetic_energy_and_motion": "O 100%; stretches Cu–O"}, {"frequency_cm-1": 609, "symmetry": "Au", "allowed_in": "infrared", "gruneisen_parameter": 0.9, "slope_cm-1_per_GPa": 4.4, "kinetic_energy_and_motion": "O 66%, Cu 34%; stretches Cu–O"}, {"frequency_cm-1": 651, "symmetry": "Bg", "allowed_in": "Raman", "gruneisen_parameter": 0.76, "slope_cm-1_per_GPa": 3.9, "kinetic_energy_and_motion": "O 100%; stretches Cu–O"}, {"frequency_cm-1": 655, "symmetry": "Au", "allowed_in": "infrared", "gruneisen_parameter": 0.86, "slope_cm-1_per_GPa": 4.5, "kinetic_energy_and_motion": "O 76%, Cu 23%; stretches Cu–O"}, {"frequency_cm-1": 663, "symmetry": "Eu", "allowed_in": "infrared", "gruneisen_parameter": 0.82, "slope_cm-1_per_GPa": 4.4, "kinetic_energy_and_motion": "O 78%, Cu 22%; stretches Cu–O"}, {"frequency_cm-1": 688, "symmetry": "Bu", "allowed_in": "neither Raman nor infrared", "gruneisen_parameter": 0.8, "slope_cm-1_per_GPa": 4.4, "kinetic_energy_and_motion": "O 85%; stretches Cu–O"}], "bulk_modulus_GPa": 125, "percent_change_of_axes_for_1_percent_of_volume": {"a": 0.44, "c": 0.12}}, "ground_state": {"method": "r²SCAN", "program": "dft", "energy_above_hull_meV_per_atom": 0, "magnetic_order": "none"}, "notes_on_the_results": {"notes": ["A separate calculation of its harmonic spectrum, by frozen waves, found no imaginary mode at its own wavevectors.", "The remaining notes are on the crystal's structure and ground state.", "Learned potentials relaxed some other structures of this formula and put them higher, and DFT didn't calculate them, so one may still be lower."]}, "run_times": {"this_property": ["r²SCAN relaxation in a fixed cell, 5 runs (14 atoms, 245 k-points): from 6 s (2 steps) to 11 s (4 steps) on 16 vCPUs (AMD EPYC), summing to 45 s.", "r²SCAN DFPT Γ-point phonons with their ground state, 3 runs (14 atoms, 144 k-points): 24 to 26 s each on 16 vCPUs (AMD EPYC), summing to 75 s.", "Together these used 32 vCPU-minutes."]}}